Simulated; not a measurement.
{"material": "amorphous Si₅₄Mg₂₆Ti₂₀ oxide", "nominal_atomic_percent": {"Mg": 9.49, "O": 63.5, "Si": 19.71, "Ti": 7.3}, "how_its_cells_were_made": "The learned potential PET-MAD-S 1.6 cooled 6 melts of about 100 atoms (starting temperature 3600 to 4300 K) at 80 to 94 K/ps, with its pressure corrected to DFT's, to 45% of their starting temperature, and then to 300 K in a few ps. VASP, in r²SCAN+rVV10 without spin, then relaxed each glass's atoms and volume at 0 K. Springs kept the hot anions from pairing. So fast a quench leaves more disorder than a real glass has, and the composition may really crystallise or unmix.", "cell": "Number 1 of 6. One cell's values scatter about the glass's.", "atoms_in_the_cell": {"Mg": 10, "O": 64, "Si": 20, "Ti": 7}, "structure": {"method": "A learned potential's quench, last relaxed in r²SCAN+rVV10 by our DFT code.", "cubic_cell_side_angstrom": 11.009, "positions_angstrom": {"Mg": [[9.02, 7.89, 9.97], [6.99, 5.73, 8.82], [5.53, 2.61, 1.64], [8.83, 3.49, 2.15], [2.36, 6.3, 5.43], [10.87, 8.99, 1.76], [9.83, 6.24, 6.93], [1.16, 8.87, 5.6], [5.64, 3.03, 9.09], [4.79, 1.0, 5.96]], "O": [[4.61, 3.11, 10.88], [9.65, 7.99, 2.88], [9.06, 6.88, 5.22], [10.33, 3.12, 7.79], [5.61, 9.2, 2.47], [3.55, 0.11, 3.54], [1.06, 3.63, 5.8], [1.4, 1.47, 3.23], [1.53, 7.7, 4.13], [0.84, 7.19, 1.69], [4.13, 2.15, 7.81], [5.25, 6.6, 2.93], [7.15, 7.6, 9.45], [7.91, 3.35, 3.96], [7.92, 10.27, 6.63], [10.19, 7.63, 8.45], [3.05, 1.82, 5.41], [0.9, 2.36, 0.8], [6.64, 5.44, 5.24], [10.74, 4.53, 1.66], [10.38, 10.94, 7.46], [6.02, 8.48, 6.46], [6.22, 4.94, 10.34], [3.27, 8.06, 2.04], [1.55, 10.67, 5.23], [1.29, 9.19, 7.93], [6.03, 9.82, 10.4], [7.63, 8.88, 4.37], [3.68, 4.62, 5.94], [7.5, 2.71, 0.9], [3.22, 7.86, 6.29], [3.93, 0.36, 9.83], [5.09, 0.58, 1.19], [10.16, 3.71, 10.3], [4.17, 10.64, 7.31], [4.93, 3.9, 3.17], [4.61, 8.13, 8.94], [9.88, 1.99, 2.5], [0.06, 10.97, 1.4], [1.91, 0.78, 8.07], [6.21, 1.48, 3.17], [1.67, 6.75, 9.08], [9.39, 6.53, 0.3], [9.73, 9.29, 0.13], [1.55, 4.7, 10.71], [9.04, 0.84, 10.7], [8.18, 0.76, 4.67], [5.99, 4.38, 7.63], [8.64, 5.47, 2.82], [9.64, 4.47, 5.72], [0.38, 10.86, 9.86], [5.34, 7.58, 0.43], [10.26, 1.74, 5.58], [10.12, 9.38, 5.09], [6.17, 2.41, 5.63], [2.02, 4.19, 8.16], [0.74, 6.94, 6.6], [2.81, 5.75, 3.31], [4.02, 5.32, 1.12], [5.74, 10.59, 4.95], [3.82, 5.36, 9.57], [8.05, 2.85, 9.22], [8.84, 5.21, 8.37], [6.41, 1.26, 9.99]], "Si": [[9.37, 3.78, 8.9], [10.23, 10.8, 10.96], [6.85, 9.59, 5.61], [4.31, 5.27, 2.7], [0.74, 7.63, 8.09], [3.5, 0.72, 8.32], [4.7, 4.73, 10.79], [0.29, 1.51, 2.07], [9.13, 8.27, 4.38], [5.32, 0.22, 10.66], [10.54, 3.17, 6.17], [7.83, 1.92, 10.57], [2.24, 5.25, 9.36], [2.28, 0.76, 4.39], [0.38, 3.82, 0.35], [7.19, 1.97, 4.37], [2.09, 7.17, 2.74], [4.89, 7.86, 1.95], [5.8, 8.25, 10.04], [0.69, 10.71, 8.29]], "Ti": [[10.05, 6.29, 1.81], [4.4, 8.72, 7.23], [9.46, 0.04, 5.85], [2.62, 3.31, 6.65], [5.22, 10.87, 3.02], [8.31, 5.15, 4.55], [5.57, 4.22, 5.95]]}}, "density": {"method": "The volume that VASP's r²SCAN+rVV10 gave after the learned potential's quench.", "known_error": "It was 4% from the measured density (root mean square) in 45 oxide glasses and dense films.", "g_per_cm3": 2.69}, "thermal_conductivity": {"method": "Calculated by the harmonic theory of Allen and Feldman, in r²SCAN+rVV10 without spin, by our plane-wave PAW DFT code. That relaxed the cell's atoms again at its volume, to 0.003 eV/Å, and found its force constants by perturbation theory, at 500 eV and Γ. They were interpolated to 4×4×4 wavevectors, with the long-ranged forces of the Born charges. A mode's diffusivity sums its couplings to the others by the heat flux, and we gave that sum's delta function a Gaussian's standard deviation of 1.4 meV, which is four spacings of the lower half of the modes. The modes have Bose–Einstein statistics, and the structure is frozen at every temperature. Anharmonicity, the long free paths of sound waves, any electrons' heat and a film's interfaces are left out.", "known_error": "It usually reads low, and it failed its check on films. For about 55 bulk oxide glasses at room temperature, it gave a median 0.8 of the measured value, and 0.65 to 1.1 for eight in ten. About a quarter of those were measured as diffusivities, which we multiplied by our own heat capacities. For 19 oxide and nitride films the median was 0.8 too, but that range was 0.5 to 1.6, and it predicted the changes between one laboratory's films no better than assuming none. In–Zn and In–Ga–Zn oxides read 0.45 to 0.75, and no oxide of Hf or Zr could be checked. Other temperatures are nearly unchecked, and the cold values can be much lower still, as Si₃N₄'s was at 100 K.", "at_300_k_w_per_m_k": 0.947, "along_x_y_and_z_at_300_k_w_per_m_k": [0.915, 1.0, 0.924], "by_temperature_w_per_m_k": {"100 K": 0.461, "150 K": 0.652, "200 K": 0.784, "250 K": 0.878, "300 K": 0.947, "400 K": 1.04, "500 K": 1.1, "600 K": 1.13}}, "dielectric_response": {"method": "Perturbation theory in r²SCAN+rVV10 by our DFT code, on a shifted 2×2×2 mesh, with the ions' part from the harmonic modes at Γ. One soft mode can dominate that part in a cell.", "known_error": "These weren't themselves checked against measurements. In 356 oxide cells both constants were a median 2% above those of a method in VASP, whose static constant erred by about 25% against measured oxides. That one was 1.6 to 1.8 times too high for five of nine films with much La or Zr, and only 0.4 to 0.6 of the four highest measured constants, those of Nb₂O₅, SrTa₂O₆, LaLuO₃ and a bismuth borate.", "electronic_dielectric_constant": 2.76, "static_dielectric_constant": 7.24, "mean_born_charges_e": {"Mg": 2.07, "O": -1.83, "Si": 3.37, "Ti": 4.13}}, "run_times": ["r²SCAN+rVV10 relaxation, perturbation theory with a field and Allen–Feldman sums in our DFT code (101 atoms): 450 s on 16 vCPUs (AMD EPYC)."]}